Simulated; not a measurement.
{"formula": "Pu3CSb", "space_group": "Pm-3m", "property": "plasma frequency and Fermi velocity", "method": {"name": "r²SCAN", "program": "The DFT code and BoltzTraP2 26.3.1", "known_error": "In our tests on 28 metals, its plasma frequencies missed the measured ones by 13% in the median and were mostly too high, most of all in the magnets Fe and FeSn, at 1.7 and 2.6 times the measured."}, "notes": ["BoltzTraP2 interpolated the bands from 84 irreducible k-points. The sums over the Fermi surface are at 300 K, without spin–orbit coupling. The plasma frequency is Drude's, unscreened. All electrons are taken to have one mean free path λ, which isn't calculated. Correlations that make electrons heavier are left out.", "In reality an actinide's 5f bands are much changed by spin–orbit coupling and by correlation, which are left out, so these figures are only a rough guide wherever those bands reach the Fermi level.", "These are the figures of the magnetic order that is given, and can change much with that order.", "The remaining notes are on the crystal's structure and ground state.", "A partly filled 5f shell has several states in r²SCAN, and a calculation can end in one that is up to 0.1 eV per atom above the lowest, with another gap and another ranking of the magnetic orders. In our tests, r²SCAN's volumes for metals with moments on plutonium ran from 6% too small to 10% too large.", "The ground state's moments on plutonium are the spins alone, without the orbital moments that spin–orbit coupling brings. The real moments on plutonium, and their order, may be quite different, and in many such metals they vanish.", "DFT can miss strong correlation in the 5f bands of plutonium, so the real states at the Fermi level may be quite different.", "r²SCAN can give a metal moments that are too large, or that the real one lacks, and can choose the wrong order."], "caution": "The crystal's structure or ground state is in some doubt; see the notes after the results.", "values": {"plasma_frequency_eV": 1.84, "rms_fermi_velocity_1e5_m_per_s": 1.13, "resistivity_times_mean_free_path_1e-16_ohm_m2": 27.5, "spin_polarisation_of_current_percent": -41}, "structure": {"cell": {"a": 4.924}, "sites": [["Pu", "3c", 0, 0.5, 0.5], ["C", "1b", 0.5, 0.5, 0.5], ["Sb", "1a", 0, 0, 0]], "relaxed_in": "r²SCAN", "starting_structure": "a calculated one from the Open Quantum Materials Database"}, "ground_state": {"method": "r²SCAN", "program": "dft", "energy_above_hull_meV_per_atom": 0, "magnetic_order": "ferromagnetic"}, "notes_on_the_results": {"notes": ["The mean plasma frequency is 1.00 eV for the majority spin and 1.54 eV for the minority spin, which add in squares. In these sums the two spins have 2.32 and 0.08 states per eV and atom, with root-mean-square velocities of 0.63 and 5.22 × 10⁵ m/s. With one relaxation time, the current's spin polarisation is 41%, in favour of the minority spin.", "The remaining notes are on the crystal's structure and ground state.", "Spin–orbit coupling takes the ground state's density of states at the Fermi level from 1.94 to 1.07 per eV per atom. So large a change may come from a sharp peak, and is then unreliable."]}, "run_times": {"this_property": ["r²SCAN single point with band energies, 2 runs (5 atoms, 686 k-points, spin-polarised): 41 s (bands at 40 k-points) and 47 s (bands at 84 k-points) on 4 vCPUs (Intel Xeon).", "r²SCAN single point with band energies (5 atoms, 686 k-points, bands at 320 k-points, spin-polarised): 18 s on 16 vCPUs (Intel Xeon).", "BoltzTraP2, band interpolation and Boltzmann transport, 2 runs (5 atoms, 15 bands): 6 s (40 irreducible k-points) and 6 s (84 irreducible k-points) on 4 vCPUs (AMD EPYC).", "Together these used 11 vCPU-minutes."]}}